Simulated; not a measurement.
{"formula": "Rb2PtH4", "space_group": "P4_2/mnm", "property": "band gap under pressure", "method": {"name": "r²SCAN, from cells of slightly less and more volume with the shape and atoms relaxed, at 0 K", "program": "dft", "known_error": "In our tests of r²SCAN on nine mostly stiff crystals without moments, the gap's dE/d ln V was on average 1.0 eV from the measured one and its dE/dP 7 meV per GPa, though a soft crystal's error per GPa can be many times that."}, "notes": ["The slopes leave out spin–orbit coupling, which can change them.", "The remaining notes are on the crystal's structure and ground state.", "The gap in r²SCAN is typically 20 to 30% too narrow, by our tests.", "With spin–orbit coupling a gap in r²SCAN is usually too narrow, so it needn't be nearer the real one than the gap without."], "structure": {"cell": {"a": 5.866, "c": 8.422}, "sites": [["Rb", "4d", 0, 0.5, 0.25], ["Pt", "2a", 0, 0, 0], ["H", "4e", 0, 0, 0.1957], ["H", "4f", 0.1988, 0.1988, 0]], "relaxed_in": "r²SCAN", "starting_structure": "a calculated one from the Materials Project"}, "values": {"gap_slope_with_pressure_meV_per_GPa": 90.3, "gap_slope_with_log_volume_eV": -1.42, "least_direct_gap_slope_with_log_volume_eV": -1.54, "hydrostatic_bulk_modulus_GPa": 15.8}, "ground_state": {"method": "r²SCAN", "program": "dft", "energy_above_hull_meV_per_atom": 0, "band_gap_eV": 3.64, "band_gap_with_spin_orbit_eV": 3.3, "magnetic_order": "none"}, "notes_on_the_results": {"notes": ["With 2% less and more volume (steps of 0.02 in ln V), and the shape and atoms relaxed, the pressure changes by +0.33 and −0.30 GPa, which is a bulk modulus of 15.8 GPa. Each 1% of volume changes a by 0.29% and c by 0.42%.", "The r²SCAN gap changes by +28 meV when squeezed and by −29 meV when stretched, so dE/d ln V is −1.42 eV and dE/dP is 90.3 meV per GPa.", "The least direct gap changes by +31 meV when squeezed and by −31 meV when stretched, so its dE/d ln V is −1.54 eV and its dE/dP is 97.5 meV per GPa."]}, "run_times": {"this_property": ["r²SCAN relaxation in a fixed cell, 5 runs (14 atoms, 150 k-points): from 7 s (1 step) to 12 s (3 steps) on 16 vCPUs (AMD EPYC), summing to 44 s.", "r²SCAN single point with band energies, 3 runs (14 atoms, 36 k-points): from 7 s (bands at 17 k-points) to 9 s (bands at 18 k-points) on 4 vCPUs (AMD EPYC), summing to 25 s.", "Together these used 13 vCPU-minutes."]}}